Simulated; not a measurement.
{"formula": "Ca3Ni3Si2", "space_group": "Pnma", "property": "electric field gradients and quadrupole couplings", "method": {"name": "r²SCAN", "program": "our DFT code", "known_error": "In our tests on 74 crystals, 83 quadrupole couplings of various elements lay typically 10% from the measured ones, and within 25% four times in five, though small ones can be far off."}, "notes": ["The gradients are for atoms at rest. Vzz is the tensor's principal value of largest size. A coupling is the size of eQVzz/h, for the isotope's tabulated quadrupole moment Q (Stone, IAEA, INDC(NDS)-0833, 2021). A site's number counts its element's sites in the structure's order."], "caution": "Some of these results are doubtful; see the notes after them.", "structure": {"cell": {"a": 9.207, "b": 3.921, "c": 18.062}, "sites": [["Ca", "4c", 0.1078, 0.25, 0.0703], ["Ca", "4c", 0.1241, 0.25, 0.6833], ["Ca", "4c", 0.1437, 0.25, 0.4312], ["Ni", "4c", 0.3057, 0.25, 0.8076], ["Ni", "4c", 0.3747, 0.25, 0.3142], ["Ni", "4c", 0.4437, 0.25, 0.6926], ["Si", "4c", 0.1251, 0.25, 0.2502], ["Si", "4c", 0.1246, 0.25, 0.8909]], "relaxed_in": "r²SCAN", "starting_structure": "a measured one from the Crystallography Open Database"}, "values": {"sites": {"Ca1": {"Vzz_1e21_V_per_m2": -2.84, "asymmetry": 0.68, "Vzz_axis": "at 58° to its shortest bond (to Si)", "isotope": "43Ca", "quadrupole_coupling_size_MHz": 2.8, "highest_NQR_line_MHz": 0.571}, "Ca2": {"Vzz_1e21_V_per_m2": -3.32, "asymmetry": 0.86, "Vzz_axis": "along a (towards a neighbouring Ni)", "isotope": "43Ca", "quadrupole_coupling_size_MHz": 3.28, "highest_NQR_line_MHz": 0.646}, "Ca3": {"Vzz_1e21_V_per_m2": 2.28, "asymmetry": 0.86, "Vzz_axis": "at 65° to its shortest bond (to Si)", "isotope": "43Ca", "quadrupole_coupling_size_MHz": 2.25, "highest_NQR_line_MHz": 0.444}, "Ni1": {"Vzz_1e21_V_per_m2": 3.1, "asymmetry": 0.99, "isotope": "61Ni", "quadrupole_coupling_size_MHz": 12.1, "highest_NQR_line_MHz": 6.98}, "Ni2": {"Vzz_1e21_V_per_m2": 2.45, "asymmetry": 0.58, "isotope": "61Ni", "quadrupole_coupling_size_MHz": 9.61, "highest_NQR_line_MHz": 5.07}, "Ni3": {"Vzz_1e21_V_per_m2": 2.93, "asymmetry": 0.94, "isotope": "61Ni", "quadrupole_coupling_size_MHz": 11.5, "highest_NQR_line_MHz": 6.54}, "Si1": {"Vzz_1e21_V_per_m2": -4.33, "asymmetry": 1.0}, "Si2": {"Vzz_1e21_V_per_m2": 2.49, "asymmetry": 0.12}}}, "ground_state": {"method": "r²SCAN", "program": "our DFT code", "energy_above_hull_meV_per_atom": 0, "magnetic_order": "none"}, "notes_on_the_results": {"notes": ["The gradient at Ni1, Ni2 and Ni3 is less sure than the known error says. In our repeats of gradients over 0.3 × 10²¹ V/m² that passed our other checks, our DFT code's and VASP's sizes differed by over a quarter at 17 of 48 sites of Ni and 12 of 44 of Ir, against 4% of all others.", "At Ni1, Ni2, Ni3, Si1 and Si2, a coarser mesh of k-points may change the gradient by up to a quarter, or by 0.04 × 10²¹ V/m² where it is small.", "Where the asymmetry is near 1, Vzz's sign and axis say little."]}, "run_times": {"this_property": ["Our DFT code, r²SCAN single point with electric field gradients, 2 runs (32 atoms): 33 s (96 k-points) and 47 s (144 k-points) on 16 vCPUs (AMD EPYC)."]}}